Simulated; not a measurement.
{"formula": "Ce3AgSiS7", "space_group": "P6_3", "property": "a calculation that gave no result", "of": {"calculation": "harmonic phonons", "settings": {"functional": "r2SCAN", "listed": true}}, "method": {"name": "harmonic phonons, for the crystal as relaxed in r²SCAN", "program": "dft"}, "notes": ["The remaining notes are on the crystal's structure and ground state.", "r²SCAN leaves the 4f electron of trivalent Ce at the Fermi level, which can make an insulator a metal. A partly filled 4f shell has several states in r²SCAN, and a calculation can end in one that is up to 0.1 eV per atom above the lowest.", "r²SCAN can choose the wrong magnetic order, or give one to a crystal that really has none."], "caution": "The crystal's structure or ground state is in some doubt; see the notes after the results.", "structure": {"cell": {"a": 10.39, "c": 5.79}, "sites": [["Ag", "2a", 0, 0, 0], ["Ce", "6c", 0.1239, 0.3599, 0.4527], ["Si", "2b", "1/3", "2/3", 0.8638], ["S", "2b", "1/3", "2/3", 0.2274], ["S", "6c", 0.0894, 0.2655, 0.9676], ["S", "6c", 0.117, 0.5913, 0.7221]], "relaxed_in": "r²SCAN", "starting_structure": "a calculated one from the Materials Project"}, "ground_state": {"method": "r²SCAN", "program": "dft", "energy_above_hull_meV_per_atom": 0, "magnetic_order": "antiferromagnetic", "kind_of_order_is_decided_in_this_method": false}, "notes_on_the_results": {"notes": ["The spectrum isn't settled, since with the k-points and the smearing of the runs for the forces, and no atom moved, a moment ended 2.0 μB from its value in the relaxed crystal.", "The remaining notes are on the crystal's structure and ground state.", "The magnetic order is undecided, since the lowest states are too close to rank with confidence.", "Beside the open 4f shell of trivalent Ce, the gap in r²SCAN usually opens at the 4f levels, and one of this size was typically a third of HSE06's in our tests."]}, "run_times": {"this_calculation": ["r²SCAN single point (24 atoms, 96 k-points, spin-polarised): 2.3 h on 16 vCPUs (AMD EPYC)."]}}